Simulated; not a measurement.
{"formula": "BaPbF6", "space_group": "R-3", "property": "Seebeck coefficient against doping and temperature", "of": {"carriers": "holes"}, "method": {"name": "Boltzmann equation at a constant relaxation time, on HSE06's bands with spin–orbit coupling", "program": "The DFT code and BoltzTraP2 26.3.1", "known_error": "In our only tests with gaps over 1 eV in r²SCAN, on three oxides and TiCoSb, whose gaps reach 2.2 eV, it fell short of all 14 measured coefficients, typically by a third. Our tests had bands that were fitted to HSE06's levels at fewer k-points."}, "notes": ["Each mass is that of one parabolic band with as many holes and the same conductivity or Seebeck coefficient.", "The values without an axis are for grains of all orientations side by side.", "While one sign of carrier conducts, the coefficient depends on how the relaxation time changes with energy, and not on its length. The second set of values has scattering in proportion to the density of states, which in doped crystals missed measurements by more, nearly always falling short, and sometimes had the wrong sign.", "Doping only moves the Fermi level in the static crystal's bands, which is crude at 10²¹ per cm³. Phonon drag and polarons are left out, and whether the crystal can be so doped or so heated isn't calculated.", "The remaining notes are on the crystal's structure and ground state.", "The gap of a halide in r²SCAN is typically 25 to 35% too narrow, by our tests."], "caution": "Some of these results are doubtful; see the notes after them.", "values": {"net_doping_per_cm3": [1e+18, 1e+19, 1e+20, 1e+21], "seebeck_coefficient_microvolt_per_K": {"300 K": [804, 606, 408, 212], "600 K": [868, 670, 472, 274], "900 K": [910, 711, 513, 315]}, "seebeck_coefficient_with_scattering_by_density_of_states_microvolt_per_K": {"300 K": [761, 563, 365, 173], "600 K": [839, 640, 442, 245], "900 K": [886, 688, 490, 292]}, "seebeck_coefficient_by_axis_microvolt_per_K": {"a": {"300 K": [800, 602, 404, 209], "600 K": [867, 669, 471, 273], "900 K": [911, 712, 514, 316]}, "c": {"300 K": [812, 614, 415, 219], "600 K": [870, 672, 473, 275], "900 K": [908, 709, 511, 313]}}, "conductivity_over_relaxation_time_1e18_per_ohm_m_s": {"300 K": [0.0056, 0.056, 0.55, 5.2], "600 K": [0.0034, 0.034, 0.34, 3.2], "900 K": [0.0025, 0.025, 0.24, 2.4]}, "conductivity_over_relaxation_time_by_axis_1e18_per_ohm_m_s": {"a": {"300 K": [0.0054, 0.054, 0.54, 5.0], "600 K": [0.0033, 0.033, 0.32, 3.1], "900 K": [0.0023, 0.023, 0.23, 2.3]}, "c": {"300 K": [0.0059, 0.059, 0.58, 5.6], "600 K": [0.0037, 0.037, 0.37, 3.5], "900 K": [0.0027, 0.027, 0.27, 2.6]}}, "fermi_level_below_the_valence_band_top_eV": {"300 K": [-0.19, -0.13, -0.07, 0.0], "600 K": [-0.43, -0.31, -0.19, -0.07], "900 K": [-0.69, -0.52, -0.34, -0.16]}, "conductivity_mass_in_electron_masses": {"300 K": [5.1, 5.1, 5.1, 5.4], "600 K": [8.3, 8.3, 8.3, 8.7], "900 K": [11, 11, 12, 12]}, "seebeck_mass_in_electron_masses": {"300 K": [11, 11, 11, 11], "600 K": [9.1, 9.1, 9.1, 8.9], "900 K": [8.4, 8.4, 8.3, 8.2]}, "highest_power_factor_over_relaxation_time_1e10_W_per_m_K2_s": {"300 K": 23, "600 K": 24, "900 K": 24}, "doping_at_that_power_factor_per_cm3": {"300 K": 1e+21, "600 K": 1e+21, "900 K": 1e+21}, "seebeck_coefficient_at_that_power_factor_microvolt_per_K": {"300 K": 212, "600 K": 274, "900 K": 315}, "gap_of_these_bands_eV": 5.37}, "structure": {"cell": {"a": 7.449, "c": 7.517}, "sites": [["Ba", "3a", 0, 0, 0], ["Pb", "3b", 0, 0, 0.5], ["F", "18f", 0.059, 0.2379, 0.6768]], "relaxed_in": "r²SCAN", "starting_structure": "a calculated one from the Materials Cloud three-dimensional crystals database, as copied in the data set Massive Atomic Diversity"}, "ground_state": {"method": "r²SCAN", "program": "dft", "energy_above_hull_meV_per_atom": 0, "magnetic_order": "none"}, "notes_on_the_results": {"notes": ["The holes are so heavy that they may hop rather than move in bands, which the calculation assumes.", "HSE06's levels were calculated at every k-point. A rough fit to them, from r²SCAN's bands, served only to choose the first of those k-points.", "The bands have a gap of 5.37 eV, against a gap of 4.06 eV in r²SCAN with spin–orbit coupling.", "Within 0.3 eV of their top, the valence bands have maxima at a point near k = (0.11, 0.08, 0.82) (2 valleys), at a point near k = (0, 0, 0.88) (2 valleys, 0.04 eV lower), at a point near k = (0.01, 0, 0.72) (2 valleys, 0.21 eV lower) and at a point near k = (0.1, −0.04, 0.64) (2 valleys, 0.24 eV lower). Here k is in the reciprocal axes of the conventional cell. Valleys with a barrier of under 15 meV between them count as one. Where two bands cross, the interpolation can make the crossing look like a valley.", "The sums count the calculated bands' states within 1.2 eV of the band edges, with BoltzTraP2's limit on the Fermi function's argument (fd._FD_XMAX) set to 60. For the second set, our script finds the mean squared velocity at each energy in bins of 0.005 meV, on up to eight randomly shifted k-meshes.", "BoltzTraP2 interpolated the bands from 183 k-points that symmetry leaves distinct, and misses further points near the edges by about 2 meV. As a check, the sums were repeated with those further points in the interpolation, with other random shifts. That changes the given tables of Seebeck coefficients and conductivities by 1% or less, with a coefficient's size taken as at least 86 μV/K and at most 500.", "The highest power factor is sought among the dopings of 10¹⁷ to 10²¹ per cm³ that give the coefficient the carriers' own sign, and leave the Fermi level within 0.5 eV of the gap. At 300, 600 and 900 K it is still rising at one of those limits."]}, "run_times": {"this_property": ["r²SCAN+SOC single point with band energies, 4 runs (8 atoms, 81 k-points): from 9 s (bands at 31 k-points) to 17 s (bands at 98 k-points) on 16 vCPUs (Intel Xeon), summing to 49 s.", "r²SCAN+SOC single point with band energies, 2 runs (8 atoms, 81 k-points): 17 s (bands at 3 k-points) and 19 s (bands at 12 k-points) on 4 vCPUs (Intel Xeon).", "Gaussian-process model of a hybrid's correction to the bands, 4 runs: 1 to 3 s each on 4 vCPUs (AMD EPYC), summing to 9 s.", "HSE06+SOC single point with band energies, 3 runs (8 atoms, 54 k-points, light settings): from 46 s (bands at 23 k-points) to 1.7 min (bands at 18 k-points) on 16 vCPUs, summing to 3.8 min.", "HSE06+SOC single point with band energies, 3 runs (8 atoms, 54 k-points, light settings): from 56 s (bands at 6 k-points) to 4.2 min (bands at 143 k-points) on 16 vCPUs (Intel Xeon), summing to 9.3 min.", "BoltzTraP2, band interpolation and Boltzmann transport, 2 runs (8 atoms, 12 bands): 29 s (223 irreducible k-points) and 30 s (183 irreducible k-points) on 4 vCPUs (AMD EPYC).", "BoltzTraP2, band interpolation and search for valleys (8 atoms, 12 bands, 183 irreducible k-points): 6 s on 4 vCPUs (AMD EPYC).", "Together these used 3.9 vCPU-hours."]}}